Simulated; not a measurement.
{"formula": "ZnGa2O4", "space_group": "Fd-3m", "property": "the elastic constants, and the bulk, shear and Young's moduli, in HSE06+D3", "method": {"name": "small strains in HSE06, starting from the crystal as relaxed in HSE06+D3", "program": "dft", "run_in": "HSE06+D3", "as_run": ["The DFT code strained the relaxed crystal in HSE06+D3. Its stresses are corrected for a coarse k-mesh by runs of r²SCAN+rVV10."], "in_general": "The crystal is relaxed in HSE06, with D3 dispersion if its ground state is in HSE06+D3 or has layers, chains or molecules, and strained slightly along each independent direction, in its magnetic order. Each cell's atoms are relaxed on a coarse k-mesh, and r²SCAN's change of stress on a fine one corrects for that, except in magnetic, correlated or nearly gapless insulators. The moduli are Hill's means at 0 K. The DFT code relaxes the crystal and each strained cell's atoms, and gives the stresses. Our own scripts combine them and fit the constants."}, "notes": ["The DFT code strained the relaxed crystal in HSE06+D3. Its stresses are corrected for a coarse k-mesh by runs of r²SCAN+rVV10."], "values": {"bulk_modulus_in_HSE06+D3_in_GPa": 205, "shear_modulus_in_HSE06+D3_in_GPa": 90, "Young's_modulus_in_HSE06+D3_in_GPa": 235}, "structure": {"origin_choice": 2, "cell": {"a": 8.281}, "sites": [["Zn", "8a", 0.125, 0.125, 0.125], ["Ga", "16d", 0.5, 0.5, 0.5], ["O", "32e", 0.2616, 0.2616, 0.2616]], "relaxed_in": "HSE06+D3", "starting_structure": "a calculated one from the Materials Project"}, "notes_on_the_results": {"notes": ["Elastic constants in GPa (atoms relaxed under strains of about 1%): C₁₁ = 281, C₁₂ = 168, C₄₄ = 122.", "A polycrystal, by Hill's mean: bulk modulus 205 GPa, shear modulus 89.7 GPa, Young's modulus 235 GPa, Poisson's ratio 0.31.", "Held at the hybrid's lattice and not its own, and with its atoms relaxed, r²SCAN+rVV10 gives a bulk modulus of 211 GPa and a shear modulus of 87.5 GPa."]}, "run_times": {"this_calculation": ["r²SCAN+rVV10 relaxation in a fixed cell for the elastic constants (14 atoms, 5×5×5 k-mesh, 3 steps): 14 s on 4 vCPUs (Intel Xeon).", "r²SCAN+rVV10 relaxation in a fixed cell for the elastic constants, 2 runs (14 atoms, 5×5×5 k-mesh, 5 steps): 16 to 43 s each on 16 vCPUs (Intel Xeon).", "HSE06+D3 relaxation in a fixed cell for the elastic constants, 2 runs (14 atoms, 3×3×3 k-mesh, 3 steps): 73 to 84 s each on 16 vCPUs (Intel Xeon).", "r²SCAN+rVV10 single point for the elastic constants, 4 runs (14 atoms): from 5 s (3×3×3 k-mesh) to 9 s (5×5×5 k-mesh) on 4 vCPUs (Intel Xeon), summing to 29 s.", "Together these used 60 vCPU-minutes."]}}